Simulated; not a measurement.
{"formula": "Cu2MoSe4", "space_group": "P-42m", "property": "point defect", "of": {"defect": "Se vacancy"}, "method": {"name": "r²SCAN+rVV10 supercell at one k-point, searched from several starting structures in PBEsol, corrected for its size, and set against HSE06's band edges", "program": "VASP 6.6.1, with our DFT code for the band edges and the permittivity, and pydefect 0.10.1 for the correction", "known_error": "Seven anion vacancies' levels were 0.6 eV from measured ones on average; formation energies were 0.5 eV off for Schottky and Frenkel pairs, nearly all in halides, and a like calculation of neutral oxygen vacancies was 0.8 eV off."}, "notes": ["Charges from +2 to −2 were calculated, in a supercell of 56 atoms whose images lie 11.0 Å apart. There, at one mean-value k-point, away from Γ, VASP relaxed ten defect structures with PBEsol, and then, with r²SCAN+rVV10, the best at each charge that the defect held. A relaxation stops, often at its first step in the second functional, once it is predicted to gain under 4 meV more in the first or 8 meV in the second, and that gain is counted. One that runs out of steps may have up to 50 meV left. The size correction (after Kumagai and Oba) uses a static permittivity of 6.4 to 8.6 by axis.", "The remaining notes are on the crystal's structure and ground state.", "r²SCAN+rVV10 puts Cu's and Ag's filled d levels too high, so such a compound's gap is typically 0.6 to 1.1 eV too narrow, and can close."], "caution": "Some of these results are doubtful; see the notes after them.", "values": {"host_band_gap_eV": 1.35, "stable_charges": [1, 0], "transition_levels": [{"charges": "+1/0", "above_valence_band_eV": 0.22, "below_conduction_band_eV": 1.13}], "formation_energy_with_fermi_level_at_valence_band_top_eV": {"+1": 2.55, "0": 2.77, "-1": 4.4}, "formation_energy_with_fermi_level_in_mid_gap_eV": 2.77, "growth_for_these_energies": {"favours_the_defect": "most", "chemical_potentials_from_elements_at_0_K_eV": {"Se": -0.22}, "in_equilibrium_with": ["the phases into which the crystal would decompose, in its place", "solid CuSe from our own calculations", "solid Cu₃Se₂ from the Materials Project"]}, "opposite_growth": {"chemical_potentials_from_elements_at_0_K_eV": {"Se": -0.06}, "in_equilibrium_with": ["the phases into which the crystal would decompose, in its place", "solid CuSe from our own calculations", "solid CuSe₂ from the Materials Project"], "adds_to_formation_energy_eV": 0.16}, "unpaired_electrons": {"+1": 1, "0": 0}, "capture_of_a_carrier": {"charge_before": 1, "captures": "electron", "zero_phonon_line_eV": 1.13, "relaxation_energy_eV": 0.29, "mean_phonon_energy_meV": 12, "huang_rhys_factor": 23.7, "classical_barrier_to_nonradiative_capture_eV": 0.63, "emission_peak_if_radiative_eV": 0.85, "emission_width_at_300_K_eV": 0.29}}, "structure": {"cell": {"a": 5.497, "c": 5.48}, "sites": [["Cu", "2e", 0.5, 0, 0], ["Mo", "1a", 0, 0, 0], ["Se", "4n", 0.2441, 0.2441, 0.2566]], "relaxed_in": "r²SCAN+rVV10", "starting_structure": "a calculated one from the Alexandria database"}, "ground_state": {"method": "r²SCAN+rVV10", "program": "our DFT code", "energy_above_hull_meV_per_atom": 45, "magnetic_order": "none"}, "notes_on_the_results": {"notes": ["Aligned by the mean electrostatic potential, HSE06's valence-band top lies 0.35 eV below r²SCAN+rVV10's, and its conduction-band bottom 0.17 eV above r²SCAN+rVV10's, whose gap is 0.83 eV with the supercell's settings. Unless it is said below, a deep level stays put while those edges move, so its depth changes by that edge's shift.", "No negative state was found to be stable in the gap (though the crossing (0/−1) lies only 0.28 eV inside the conduction band).", "At a charge of +1, with one unpaired electron and 82% of the atoms' spin on one Mo, its nearest Mo (at first 2.36 Å away) moves about 0.05 Å outwards, and its 2 nearest Cu (at first 2.40 Å away) move about 0.35 Å outwards. At a charge of 0, its nearest Mo (at first 2.36 Å away) moves about 0.25 Å outwards, and its 2 nearest Cu (at first 2.40 Å away) move about 0.05 Å inwards.", "These energies put the crystal 45 meV per atom above its competing phases of other formulas, so it is taken as level with them, which narrows the chemical potentials' range or fixes them.", "At a charge of +1 the defect can capture an electron from the conduction-band bottom, which frees 1.13 eV. The atoms then move, by 7.3 amu^½ Å in mass-weighted distance, and give 0.29 eV to phonons, so the emission peaks at 0.85 eV. By the forces that set off that motion, the phonons' mean energy is 12 meV, and so the Huang–Rhys factor is 24. That makes the band 0.14 eV wide at half its height in the cold, and 0.29 eV at 300 K. The two states' parabolas cross 0.63 eV up, which is the classical barrier to capture without light. Any error in HSE06's gap passes into these energies. Stiff modes rule the phonons' mean energy, so the Huang–Rhys factor is a lower bound. In our tests in GaN, this method's emission peaks were 0.15 to 0.9 eV too low.", "With the Fermi level at the valence-band top, the formation energy is 3.75 eV at a charge of +2. By these runs that charge is never stable, and in a larger cell the defect may not keep it.", "At a charge of −1, where it isn't stable, the last carriers may be the band's own, which only so small a cell holds near the defect. The level (+1/0) lies inside r²SCAN's own valence band, and would leave the gap if it moved with that edge to HSE06's.", "The remaining notes are on the crystal's structure and ground state.", "Another structure of this formula, one built by analogy with a form of Cu₂WSe₄, in space group I-42m, lies 8 meV per atom below the crystal."]}, "run_times": {"this_property": ["Our DFT code, r²SCAN single point, 2 runs (7 atoms): 7 s (54 k-points) and 14 s (250 k-points) on 4 vCPUs (AMD EPYC).", "Our DFT code, r²SCAN single point with band energies, 4 runs (7 atoms): from 11 s (108 k-points, bands at 4 k-points) to 22 s (128 k-points, bands at 99 k-points) on 4 vCPUs, summing to 61 s.", "Our DFT code, HSE06 single point with band energies (7 atoms, 5×5×5 k-mesh, bands at 6 k-points): 60 s on 16 vCPUs (AMD EPYC).", "Our DFT code, r²SCAN DFPT Γ-point phonons, permittivity and Born charges with their ground state (7 atoms, 128 k-points, further k-points of its own for the field's response): 34 s on 16 vCPUs (AMD EPYC).", "pydefect, finite-size charge corrections, 12 runs: 1 to 3 s each on 4 vCPUs, summing to 21 s.", "Its runs, timed or not, include those on the perfect crystal, and any on an element, but not those behind its hull of competing phases."]}}